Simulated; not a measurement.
{"formula": "HgCd3Te4", "space_group": "P-43m", "property": "phonon spectrum", "method": {"name": "harmonic phonons by finite displacements in r²SCAN+rVV10", "program": "The DFT code for the forces and phonopy 4.13 for the interpolation, with our own scripts for the force constants and sums", "known_error": "In our tests of r²SCAN on insulators without moments, the highest optical frequency at Γ, without any longitudinal shift, was typically 1.3% from the measured one (91 crystals) and the entropy at 298 K 1.2% (62), with nine in ten within about 6 and 4%, but one soft polar mode was 30% too low."}, "notes": ["The force constants are from frozen waves at 4 distinct wavevectors, on a superlattice that is at least 13 Å across.", "The LO–TO splitting is from Born charges and ε∞ found by perturbation theory with r²SCAN.", "The optical frequencies at Γ are without the shift of the longitudinal modes.", "The sums over the modes are given whether or not the crystal survives to each temperature, and leave out anharmonicity and thermal expansion.", "An instability between the calculated wavevectors could be missed, as could a weak one to a uniform strain.", "The Debye temperature is that of a Debye spectrum with the same mean frequency, and can lie far from the usual one, which rests on the sound waves.", "The dispersion's lines are in the reciprocal axes of the conventional cell, and run from Γ up to the wave that doubles the primitive cell. A point with * is interpolated, which is least sure for the lowest branches, and can make a real mode imaginary. At ζ = 0 the longitudinal modes have their shift for that direction.", "The values leave out spin–orbit coupling.", "The remaining notes are on the crystal's structure and ground state.", "The ground state's two gaps alone don't show whether spin–orbit coupling has inverted the bands.", "Without spin–orbit coupling, a narrow gap in r²SCAN+rVV10 of a compound of Sb, Te, Hg or Tl can be too wide as well as too narrow.", "With spin–orbit coupling a gap in r²SCAN+rVV10 is usually too narrow, unless the bands are inverted, so it needn't be nearer the real one than the gap without."], "values": {"has_imaginary_modes": false, "highest_frequency_cm-1": 161, "optical_frequencies_at_gamma_cm-1": [21, 21, 21, 32, 32, 32, 112, 112, 112, 129, 131, 131, 135, 135, 135, 147, 147, 147, 149, 149, 149], "highest_longitudinal_frequency_at_gamma_cm-1": 161, "frequencies_at_zone_boundary_cm-1": {"R": [20, 20, 20, 26, 26, 27, 27, 27, 96, 96, 96, 107, 128, 128, 128, 145, 145, 145, 145, 145, 146, 146, 146, 146], "X": [24, 24, 30, 32, 32, 42, 45, 45, 69, 75, 107, 107, 122, 123, 133, 133, 138, 145, 145, 149, 149, 156, 157, 157], "M": [25, 25, 31, 31, 33, 44, 44, 46, 87, 87, 87, 92, 124, 124, 138, 141, 142, 142, 142, 144, 145, 156, 156, 156]}, "dispersion_cm-1": {"(ζ, 0, 0)": {"ζ = 0": [0, 0, 0, 21, 21, 22, 32, 32, 32, 112, 112, 115, 129, 131, 131, 135, 135, 142, 147, 147, 149, 149, 149, 161], "ζ = 1/8*": [10, 10, 18, 23, 23, 24, 33, 34, 34, 110, 111, 111, 128, 129, 132, 134, 134, 145, 147, 147, 149, 149, 150, 161], "ζ = 1/4*": [18, 18, 26, 27, 27, 37, 38, 38, 38, 100, 110, 110, 125, 126, 134, 134, 135, 146, 146, 149, 149, 150, 153, 160], "ζ = 3/8*": [23, 23, 29, 30, 30, 40, 43, 43, 55, 87, 108, 108, 123, 124, 133, 133, 137, 145, 145, 149, 149, 154, 155, 159], "ζ = 1/2": [24, 24, 30, 32, 32, 42, 45, 45, 69, 75, 107, 107, 122, 123, 133, 133, 138, 145, 145, 149, 149, 156, 157, 157]}, "(ζ, ζ, 0)": {"ζ = 0": [0, 0, 0, 21, 21, 22, 32, 32, 32, 112, 112, 115, 129, 131, 131, 135, 135, 142, 147, 147, 149, 149, 149, 161], "ζ = 1/8*": [11, 16, 23, 24, 25, 29, 34, 35, 36, 108, 109, 111, 126, 128, 132, 134, 139, 143, 147, 147, 149, 150, 151, 160], "ζ = 1/4*": [19, 26, 28, 29, 35, 36, 41, 41, 52, 97, 99, 107, 124, 125, 134, 135, 141, 142, 147, 147, 148, 152, 154, 158], "ζ = 3/8*": [23, 27, 31, 32, 35, 43, 43, 44, 72, 89, 92, 100, 124, 124, 136, 139, 142, 142, 145, 146, 146, 155, 155, 156], "ζ = 1/2": [25, 25, 31, 31, 33, 44, 44, 46, 87, 87, 87, 92, 124, 124, 138, 141, 142, 142, 142, 144, 145, 156, 156, 156]}, "(ζ, ζ, ζ)": {"ζ = 0": [0, 0, 0, 21, 21, 22, 32, 32, 32, 112, 112, 115, 129, 131, 131, 135, 135, 142, 147, 147, 149, 149, 149, 161], "ζ = 1/8*": [14, 14, 25, 25, 26, 34, 37, 37, 37, 107, 107, 109, 126, 126, 131, 138, 138, 142, 147, 147, 149, 151, 151, 160], "ζ = 1/4*": [22, 22, 29, 29, 31, 34, 42, 42, 68, 97, 97, 101, 125, 125, 132, 140, 140, 144, 146, 146, 147, 153, 153, 157], "ζ = 3/8*": [22, 22, 26, 28, 28, 30, 34, 34, 89, 95, 95, 102, 127, 127, 129, 142, 142, 145, 145, 145, 146, 151, 151, 151], "ζ = 1/2": [20, 20, 20, 26, 26, 27, 27, 27, 96, 96, 96, 107, 128, 128, 128, 145, 145, 145, 145, 145, 146, 146, 146, 146]}}, "density_of_states": {"bin_width_cm-1": 10, "percent_of_modes": [0, 1, 14, 12, 7, 1, 1, 1, 3, 5, 5, 0, 9, 9, 20, 12, 0]}, "mean_frequency_cm-1": 97, "mean_frequency_by_element_cm-1": {"Hg": 59, "Cd": 95, "Te": 108}, "debye_temperature_of_the_mean_frequency_K": 186, "widest_gap_cm-1": 7, "branch_groups": [{"branches": 12, "range_cm-1": [0, 115], "kinetic_energy_percent": {"Cd": 42, "Te": 37, "Hg": 21}}, {"branches": 12, "range_cm-1": [122, 161], "kinetic_energy_percent": {"Te": 63, "Cd": 33}}], "zero_point_energy_meV_per_atom": 18.0, "vibrational_free_energy_meV_per_atom": {"50 K": 15, "100 K": 6, "200 K": -28, "298 K": -73, "600 K": -258, "1000 K": -562}, "vibrational_entropy_J_per_K_mol_atoms": {"50 K": 12.0, "100 K": 24.1, "200 K": 39.7, "298 K": 49.3, "600 K": 66.5, "1000 K": 79.2}, "isochoric_heat_capacity_J_per_K_mol_atoms": {"50 K": 13.8, "100 K": 20.7, "200 K": 23.7, "298 K": 24.4, "600 K": 24.8, "1000 K": 24.9}, "isochoric_specific_heat_at_298_K_J_per_g_K": 0.186, "mean_on_site_force_constant_N_per_m": {"Hg": 62, "Cd": 76, "Te": 105}, "rms_displacement_along_one_axis_at_298_K_Å": {"Hg": 0.187, "Cd": 0.161, "Te": 0.139}, "rms_displacement_along_one_axis_at_0_K_Å": {"Hg": 0.048, "Cd": 0.049, "Te": 0.043}}, "structure": {"cell": {"a": 6.519}, "sites": [["Hg", "1a", 0, 0, 0], ["Cd", "3c", 0, 0.5, 0.5], ["Te", "4e", 0.2506, 0.2506, 0.2506]], "relaxed_in": "r²SCAN+rVV10", "starting_structure": "an ordered model of a disordered alloy, made by putting other elements into a structure from the Materials Project or the Crystallography Open Database and relaxing it with the learned potential PET-OMat"}, "ground_state": {"method": "r²SCAN+rVV10", "program": "dft", "energy_above_hull_meV_per_atom": 4, "magnetic_order": "none"}, "notes_on_the_results": {"notes": ["The zone's boundary is listed only where a wave doubles the cell. The softest mode there has 55% of its kinetic energy on Hg, 33% on Te and 13% on Cd. Hg moves furthest."]}, "run_times": {"this_property": ["r²SCAN+rVV10 single point (8 atoms, 256 k-points): 10 s on 4 vCPUs (AMD EPYC).", "r²SCAN+rVV10 single point, 14 runs: from 21 s (8 atoms, 256 k-points) to 54 s (16 atoms, 128 k-points) on 16 vCPUs (AMD EPYC), summing to 9.4 min.", "r²SCAN DFPT permittivity and Born charges with their ground state (8 atoms, 128 k-points, 128-point k-mesh for the density and further k-points of its own for the field's response): 41 s on 16 vCPUs (AMD EPYC).", "phonopy, phonon spectrum and thermal properties from given force constants (8 atoms): 2 s on 4 vCPUs (AMD EPYC).", "phonopy, phonon density of states from given force constants (8 atoms): 2 s on 4 vCPUs (AMD EPYC).", "phonopy, phonon dispersion from given force constants (8 atoms): 2 s on 4 vCPUs (AMD EPYC).", "Together these used 2.7 vCPU-hours."]}}